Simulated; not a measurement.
{"formula": "AuS2Br2", "space_group": "P-1", "property": "effective masses", "method": {"name": "r²SCAN+rVV10 without spin–orbit coupling or phonons, as the bare bands' conductivity masses, averaged over each edge's carriers at 300 K", "program": "The DFT code and BoltzTraP2 26.3.1"}, "notes": ["A carrier's mass is the harmonic mean over directions.", "The distance to the next band is the least at one k-point, among the states within 0.1 eV of the edge.", "Spin–orbit coupling on its heavy atoms can change the masses markedly.", "Coordinates of k are in the reciprocal axes of the conventional cell."], "caution": "Some of these results are doubtful; see the notes after them.", "values": {"electron_mass_mₑ": 1.0, "electron_masses_by_direction_mₑ": {"at 19° from the normal to the ab plane": 0.52, "at 16° from [1−10]": 1.1, "at 12° from [110]": 9.4}, "electron_density_of_states_mass_mₑ": 2.6, "effective_density_of_conduction_states_at_300_K_per_cm3": 1e+20, "conduction_bottom_at": "near k = (−0.41, 0.02, 0.3)", "distance_to_the_next_conduction_band_eV": 0.16, "hole_mass_mₑ": 0.75, "hole_masses_by_direction_mₑ": {"at 15° from [011]": 0.31, "at 19° from [01−1]": 2.3, "at 14° from the normal to the bc plane": 3.4}, "hole_density_of_states_mass_mₑ": 1.2, "effective_density_of_valence_states_at_300_K_per_cm3": 3.5e+19, "valence_top_at": "Γ", "distance_to_the_next_valence_band_eV": 0.24}, "structure": {"cell": {"a": 6.368, "b": 6.536, "c": 7.867, "alpha": 95.36, "beta": 112.49, "gamma": 109.98}, "sites": [["Au", "2i", 0.1929, 0.3354, 0.0155], ["S", "2i", 0.0717, 0.094, 0.4145], ["S", "2i", 0.2076, 0.0304, 0.8425], ["Br", "2i", 0.1975, 0.6704, 0.2279], ["Br", "2i", 0.4272, 0.6471, 0.7294]], "relaxed_in": "r²SCAN+rVV10", "starting_structure": "a calculated one from the Alexandria database"}, "ground_state": {"method": "r²SCAN+rVV10", "program": "dft", "energy_above_hull_meV_per_atom": 1, "magnetic_order": "none"}, "notes_on_the_results": {"notes": ["The gap of these bands, 0.75 eV, is well under HSE06's with spin–orbit coupling, 1.26, so their edges may be other states than the real ones, or have other shapes.", "The remaining notes are on the crystal's structure and ground state.", "In our tests on compounds of Rh, Ir, Pd, Pt or Au with oxygen or a halogen, so narrow a gap in r²SCAN+rVV10 was typically 45 to 65% narrower than HSE06's, which may itself be too wide."], "on_the_method": {"known_error": "These bands' gap is far from HSE06's, which our tests don't cover, and a light band's mass can then be off by a factor of two or more."}}, "run_times": {"this_property": ["r²SCAN+rVV10 single point with band energies, 6 runs (10 atoms, 100 k-points): from 8 s (bands at 290 k-points) to 19 s (bands at 1 k-point) on 16 vCPUs, summing to 80 s.", "BoltzTraP2, band interpolation and Boltzmann transport (10 atoms, 4 bands, 620 irreducible k-points): 7 s on 4 vCPUs (AMD EPYC).", "Together these used 22 vCPU-minutes."]}}